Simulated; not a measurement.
{"material": "amorphous Hf₀.₉Al₀.₁O₁.₆₇N₀.₁₉ on GaN", "family": "amorphous insulators on GaN and silicon carbide", "design": {"channel": "GaN", "host": "Hf", "guest": "Al", "share": 0.1, "nitrogen": 0.1}, "what": "one cell of amorphous Hf₀.₉Al₀.₁O₁.₆₇N₀.₁₉", "formula": "Al4Hf32N6O61", "method": "Quenched from the melt with the learned potential PET-MAD, which also gave the vibrations, and relaxed with its cell in r²SCAN (our DFT code). The gap with vibrations is from one snapshot, so its difference from the gap at rest is noisy. A gap is at Γ. It passes over one filled level for every 20 anions, and up to as many empty ones that are spread over fewer than ten atoms. The optical permittivity is from r²SCAN in VASP.", "check_against_measurements": {"summary": "Barriers for holes were compared with 18 photoemission values from three groups, mostly of simple oxides on GaN. A change of insulator within one group's values was 0.63 eV off, against 1.03 eV for predicting no change, but among the metal oxides alone it was hardly better than predicting no change. Barriers for electrons failed the same check (1.6 eV off, no better than no change), and oxynitrides, the interface's own dipole and the other properties are unchecked.", "properties": {"barrier for holes": {"bar": "missed, with an error in a change of 0.63 eV, where 0.5 was allowed and predicting no change gives 1.03", "least_change_taken_as_resolved": "0.65 eV"}}, "failed": {"barrier for electrons": "an error in a change of 1.63 eV, against a bar of 0.50 and 1.60 for predicting no change"}}, "known_limit": "Against 12 measured cases on GaN and SiC, ten of this method's conduction edges were within about 0.8 eV, as often high as low. MgO's was about 3 eV too low, and that of an oxide of Al and Ti 1.5 eV too high. So a change in the barrier for electrons between insulators was no better than predicting none.", "caveats": ["By our own rule, a cell is partly crystallised if its cations' strongest Bragg peak is over half a perfect crystal's. Glassy ones have 0.15 to 0.4 of it, and some lie between.", "The hybrid's gaps of these glasses can miss those of real films by about 2 eV either way. Silica's is 9.9 eV against a measured 8.9 (Afanas'ev and Stesmans, 2000), and MgO's barriers on GaN are 2.3 eV for holes and 0.1 for electrons, against a measured 1.2 and 2.8 (Supardan and colleagues, 2019)."], "quench_ps": 13.8, "partly_crystallised": false, "density_g_cm3": 8.917, "optical_permittivity_zz": 4.401, "gap_ev": {"r2scan": 4.199, "hse06": 5.194, "dielectric_dependent_pbe0": 5.742, "dielectric_dependent_pbe0_with_vibrations": 5.449}, "cations": {"Al": {"anions_around": 4.25, "median_bond_angstrom": 1.818}, "Hf": {"anions_around": 6.438, "median_bond_angstrom": 2.117}}, "largest_force_left_ev_angstrom": 0.039, "structure_from_learned_potential": {"lattice_angstrom": [[10.875, 0.0, 0.0], [0.0, 10.875, 0.0], [0.0, 0.0, 10.875]], "sites_fractional": [["O", 0.2293, 0.7917, 0.6986], ["Hf", 0.1927, 0.1834, 0.3881], ["Hf", 0.5552, 0.2632, 0.801], ["O", 0.0931, 0.7593, 0.4588], ["Hf", 0.4648, 0.7063, 0.2087], ["O", 0.8719, 0.6458, 0.3691], ["O", 0.5163, 0.4024, 0.6464], ["Hf", 0.8523, 0.2816, 0.8143], ["O", 0.6993, 0.2609, 0.928], ["O", 0.5491, 0.6436, 0.0427], ["Hf", 0.5562, 0.0062, 0.0344], ["O", 0.3863, 0.9293, 0.9559], ["O", 0.0412, 0.9324, 0.7725], ["O", 0.4438, 0.5716, 0.3532], ["Hf", 0.8207, 0.5597, 0.5284], ["Hf", 0.2505, 0.926, 0.8192], ["O", 0.7063, 0.6232, 0.8286], ["N", 0.899, 0.4538, 0.6748], ["Hf", 0.0701, 0.3883, 0.6077], ["O", 0.3028, 0.27, 0.2484], ["O", 0.3366, 0.5835, 0.1359], ["Hf", 0.2611, 0.9665, 0.1027], ["O", 0.2183, 0.4937, 0.3357], ["O", 0.3626, 0.0891, 0.3923], ["O", 0.2983, 0.3699, 0.0073], ["O", 0.5536, 0.4329, 0.8763], ["O", 0.0742, 0.2738, 0.2629], ["O", 0.1974, 0.1001, 0.7596], ["O", 0.0367, 0.2564, 0.7526], ["O", 0.9059, 0.1513, 0.9591], ["Hf", 0.0375, 0.7939, 0.6354], ["Hf", 0.1988, 0.4028, 0.1685], ["Hf", 0.8826, 0.9754, 0.8811], ["N", 0.4977, 0.3331, 0.4004], ["O", 0.7119, 0.2879, 0.6986], ["O", 0.5763, 0.044, 0.3404], ["O", 0.1833, 0.0533, 0.5301], ["Hf", 0.0611, 0.6001, 0.3497], ["O", 0.7695, 0.1936, 0.4583], ["Hf", 0.4811, 0.2039, 0.2538], ["O", 0.5513, 0.0862, 0.8617], ["O", 0.0676, 0.3251, 0.0326], ["O", 0.359, 0.8624, 0.2346], ["O", 0.8786, 0.7026, 0.6337], ["O", 0.6818, 0.9511, 0.5809], ["Hf", 0.2456, 0.6017, 0.7271], ["Al", 0.5163, 0.7142, 0.5418], ["O", 0.8312, 0.3596, 0.1606], ["Hf", 0.6235, 0.2911, 0.5334], ["Hf", 0.572, 0.9525, 0.722], ["Hf", 0.1964, 0.2703, 0.8777], ["O", 0.1763, 0.8387, 0.9851], ["Hf", 0.7677, 0.761, 0.2472], ["Hf", 0.444, 0.4894, 0.0139], ["N", 0.6256, 0.8518, 0.1278], ["Hf", 0.033, 0.0911, 0.6457], ["O", 0.6406, 0.6043, 0.5574], ["O", 0.7401, 0.4146, 0.4161], ["Hf", 0.3351, 0.1451, 0.6262], ["Hf", 0.547, 0.565, 0.7407], ["O", 0.1792, 0.5375, 0.5599], ["N", 0.5546, 0.3794, 0.1467], ["O", 0.83, 0.6892, 0.0946], ["O", 0.1785, 0.1086, 0.0105], ["Hf", 0.016, 0.7582, 0.0412], ["Hf", 0.6971, 0.7445, 0.9747], ["O", 0.3993, 0.6051, 0.5969], ["O", 0.1313, 0.0235, 0.2479], ["Al", 0.6946, 0.2944, 0.0847], ["O", 0.5375, 0.7698, 0.6981], ["Hf", 0.5937, 0.4677, 0.3071], ["Hf", 0.0091, 0.1385, 0.1126], ["O", 0.6317, 0.1496, 0.1321], ["Al", 0.44, 0.9504, 0.3557], ["Hf", 0.9009, 0.588, 0.814], ["Hf", 0.737, 0.0177, 0.4252], ["O", 0.4107, 0.0746, 0.1347], ["O", 0.9623, 0.95, 0.0528], ["O", 0.3887, 0.9742, 0.6966], ["O", 0.1817, 0.4289, 0.7729], ["Hf", 0.8955, 0.2935, 0.3474], ["O", 0.8905, 0.1342, 0.2561], ["O", 0.0157, 0.5863, 0.9757], ["Hf", 0.0248, 0.9039, 0.356], ["O", 0.0363, 0.5072, 0.1906], ["N", 0.8442, 0.9036, 0.3303], ["O", 0.5268, 0.1533, 0.6216], ["O", 0.051, 0.7608, 0.2267], ["Al", 0.9508, 0.4481, 0.06], ["O", 0.9675, 0.9506, 0.5359], ["O", 0.6329, 0.6484, 0.2821], ["O", 0.863, 0.0919, 0.736], ["O", 0.8873, 0.7801, 0.8938], ["O", 0.3636, 0.2473, 0.7897], ["O", 0.491, 0.8151, 0.4233], ["O", 0.0131, 0.2244, 0.5003], ["Hf", 0.3437, 0.4609, 0.473], ["O", 0.9805, 0.4535, 0.4415], ["O", 0.3882, 0.5906, 0.8456], ["O", 0.068, 0.6526, 0.7575], ["O", 0.8626, 0.4339, 0.9222], ["O", 0.6922, 0.9141, 0.884], ["N", 0.2543, 0.2961, 0.5289]]}, "structure_after_r2scan": {"lattice_angstrom": [[10.907, 0.103, -0.031], [0.103, 10.987, 0.015], [-0.031, 0.015, 10.691]], "sites_fractional": [["O", 0.2221, 0.794, 0.6955], ["Hf", 0.1921, 0.1766, 0.3886], ["Hf", 0.5512, 0.2634, 0.8019], ["O", 0.0859, 0.759, 0.4619], ["Hf", 0.4737, 0.7158, 0.2094], ["O", 0.8762, 0.64, 0.3706], ["O", 0.4986, 0.4054, 0.6358], ["Hf", 0.8503, 0.2891, 0.8103], ["O", 0.6989, 0.2638, 0.9245], ["O", 0.5604, 0.6358, 0.0431], ["Hf", 0.5563, 0.0045, 0.034], ["O", 0.3873, 0.9303, 0.9539], ["O", 0.0365, 0.9379, 0.7718], ["O", 0.4462, 0.5724, 0.3592], ["Hf", 0.8196, 0.5554, 0.5291], ["Hf", 0.2514, 0.926, 0.8155], ["O", 0.7064, 0.6196, 0.8269], ["N", 0.9028, 0.4527, 0.677], ["Hf", 0.0764, 0.3867, 0.6068], ["O", 0.3003, 0.2588, 0.2489], ["O", 0.3453, 0.6085, 0.1331], ["Hf", 0.2634, 0.9675, 0.1037], ["O", 0.2247, 0.4884, 0.3304], ["O", 0.3666, 0.0877, 0.4059], ["O", 0.2947, 0.3769, 0.0118], ["O", 0.5434, 0.4327, 0.8742], ["O", 0.0715, 0.267, 0.2625], ["O", 0.1985, 0.0998, 0.7609], ["O", 0.0383, 0.2576, 0.7552], ["O", 0.9036, 0.1524, 0.959], ["Hf", 0.0277, 0.7972, 0.6373], ["Hf", 0.1917, 0.3902, 0.1728], ["Hf", 0.8787, 0.98, 0.8805], ["N", 0.4964, 0.3327, 0.3967], ["O", 0.7039, 0.3126, 0.6973], ["O", 0.582, 0.0483, 0.3428], ["O", 0.181, 0.0502, 0.5319], ["Hf", 0.0687, 0.5952, 0.3553], ["O", 0.7706, 0.1949, 0.4626], ["Hf", 0.483, 0.2049, 0.2499], ["O", 0.5537, 0.0872, 0.8613], ["O", 0.0646, 0.3243, 0.0304], ["O", 0.3635, 0.87, 0.238], ["O", 0.8752, 0.6997, 0.6323], ["O", 0.6845, 0.953, 0.5783], ["Hf", 0.2423, 0.6052, 0.7246], ["Al", 0.5164, 0.7121, 0.5398], ["O", 0.8319, 0.3496, 0.1617], ["Hf", 0.6212, 0.2876, 0.5317], ["Hf", 0.5736, 0.951, 0.7196], ["Hf", 0.1964, 0.2725, 0.879], ["O", 0.1768, 0.8431, 0.984], ["Hf", 0.7737, 0.7502, 0.2499], ["Hf", 0.4371, 0.5001, 0.014], ["N", 0.6217, 0.8461, 0.1274], ["Hf", 0.0318, 0.0939, 0.6463], ["O", 0.639, 0.5992, 0.5598], ["O", 0.7391, 0.4131, 0.4152], ["Hf", 0.3362, 0.143, 0.6248], ["Hf", 0.5445, 0.5632, 0.7398], ["O", 0.1793, 0.5382, 0.5543], ["N", 0.5519, 0.3751, 0.1452], ["O", 0.8327, 0.689, 0.09], ["O", 0.1765, 0.1122, 0.0154], ["Hf", 0.0189, 0.7586, 0.0363], ["Hf", 0.6965, 0.743, 0.9725], ["O", 0.3968, 0.612, 0.5982], ["O", 0.1331, 0.0198, 0.2483], ["Al", 0.6935, 0.2916, 0.0838], ["O", 0.5402, 0.7709, 0.6975], ["Hf", 0.5914, 0.4673, 0.3045], ["Hf", 0.0067, 0.136, 0.1134], ["O", 0.634, 0.1468, 0.1286], ["Al", 0.4482, 0.9545, 0.3592], ["Hf", 0.9006, 0.588, 0.8146], ["Hf", 0.749, 0.0189, 0.4226], ["O", 0.4121, 0.0743, 0.1349], ["O", 0.9607, 0.9504, 0.053], ["O", 0.3901, 0.9722, 0.6933], ["O", 0.1844, 0.4312, 0.772], ["Hf", 0.8947, 0.2918, 0.3519], ["O", 0.8955, 0.1246, 0.2703], ["O", 0.0176, 0.5853, 0.9776], ["Hf", 0.0225, 0.9015, 0.3509], ["O", 0.0323, 0.5006, 0.1963], ["N", 0.8437, 0.8966, 0.323], ["O", 0.5289, 0.1553, 0.6253], ["O", 0.0519, 0.7553, 0.2251], ["Al", 0.951, 0.4476, 0.0613], ["O", 0.9607, 0.9579, 0.5305], ["O", 0.6371, 0.6444, 0.2866], ["O", 0.859, 0.101, 0.7338], ["O", 0.8882, 0.7834, 0.8888], ["O", 0.3628, 0.2456, 0.7924], ["O", 0.4999, 0.8155, 0.4202], ["O", 0.0137, 0.2249, 0.5021], ["Hf", 0.3533, 0.4575, 0.4789], ["O", 0.9823, 0.45, 0.4423], ["O", 0.3849, 0.5984, 0.8467], ["O", 0.0662, 0.6551, 0.757], ["O", 0.8609, 0.436, 0.9247], ["O", 0.6912, 0.9138, 0.8838], ["N", 0.2514, 0.2941, 0.5298]]}, "run_times": ["r²SCAN and HSE06 on the channel's crystal in our DFT code (4 atoms): 11 s on 16 vCPUs (Intel Xeon).", "melt, quench and vibrations of the glass with PET-MAD, 6 runs (103 atoms): 1,560 to 2,195 s each on 4 vCPUs (AMD EPYC).", "r²SCAN relaxation of the glass in our DFT code, 6 runs (103 atoms): 261 to 811 s each on 16 vCPUs (Intel Xeon).", "levels of the glass in our DFT code, once with HSE06 and twice with dielectric-dependent PBE0, 6 runs (103 atoms): 676 to 2,539 s each on 16 vCPUs (Intel Xeon).", "melt and quench of the insulator on the channel with PET-MAD, 10 runs (285 atoms): 1,154 to 3,133 s each on 16 vCPUs (AMD EPYC).", "r²SCAN relaxation of the stack in our DFT code, 10 runs (375 atoms): 382 to 754 s each on 16 vCPUs (Intel Xeon)."]}